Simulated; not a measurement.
{"formula": "Sc2(SeO3)3", "space_group": "P6_3/m", "property": "point defect", "of": {"defect": "O vacancy", "site": ["O", "12i", 0.1678, 0.7489, 0.5783]}, "method": {"name": "DD-RSH-CAM supercell at one k-point, with the atoms held where r²SCAN left them after a search in PBEsol, and corrected for its size", "program": "VASP 6.6.1, with our DFT code for the band gap and the permittivities, and pydefect 0.10.1 for the correction", "known_error": "Seven anion vacancies' levels were 0.2 eV from measured ones on average."}, "notes": ["Charges from +2 to 0 were calculated, in a supercell of 84 atoms whose images lie 11.2 Å apart. There, at one mean-value k-point, away from Γ, VASP relaxed nine defect structures with PBEsol, and then, with r²SCAN, the best at each charge that the defect held. A relaxation stops, often at its first step in the second functional, once it is predicted to gain under 4 meV more in the first or 8 meV in the second, and that gain is counted. One that runs out of steps may have up to 50 meV left. The size correction (after Kumagai and Oba) uses a static permittivity of 7.5 to 9.1 by axis. Of two sites it is on the one that is lowest at a charge of +2, by 0.69 eV in PBEsol. Its other charges were started only there, and on another site its levels may differ.", "Only the nearest neighbours are listed, so longer bonds may be left out.", "In our tests on nine oxides of Zn, Cd or main-group metals, DD-RSH-CAM's gap was always wider than the measured one, by 0.7 eV on average. So this gap may be too wide, and levels may lie nearer one edge or both than is given.", "The remaining notes are on the crystal's structure and ground state.", "The gap in r²SCAN is typically 20 to 30% too narrow, by our tests."], "caution": "Some of these results are doubtful; see the notes after them.", "values": {"host_band_gap_eV": 7.99, "stable_charges": [2, 1, 0], "further_charges_may_be_stable": true, "transition_levels": [{"charges": "+2/+1", "above_valence_band_eV": 2.68, "below_conduction_band_eV": 5.31}, {"charges": "+1/0", "above_valence_band_eV": 3.55, "below_conduction_band_eV": 4.44}]}, "structure": {"cell": {"a": 8.187, "c": 7.671}, "sites": [["Sc", "4f", "1/3", "2/3", 0.0449], ["Se", "6h", 0.3018, 0.0319, 0.25], ["O", "6h", 0.1275, 0.509, 0.25], ["O", "12i", 0.1678, 0.7489, 0.5783]], "relaxed_in": "r²SCAN", "starting_structure": "a measured one from the Crystallography Open Database"}, "ground_state": {"method": "r²SCAN", "program": "our DFT code", "energy_above_hull_meV_per_atom": 0, "magnetic_order": "none"}, "notes_on_the_results": {"notes": ["VASP then ran DD-RSH-CAM on three of the defect's structures and on the perfect cell, with the atoms held. Those are the states that were stable in r²SCAN or might become so, and the hybrid hasn't tested any other charge. The valence-band top is the perfect cell's highest level, moved by r²SCAN's step from its k-point to the true top, and the gap of 8.0 eV is DD-RSH-CAM's by our DFT code. DD-RSH-CAM's share of exact exchange falls from 100% at short range to 31% at long range, which is the inverse of the crystal's electronic permittivity, and is half way between at 0.4 Å.", "As the Fermi level rises through the gap, the defect's charge goes from +2 to +1, then 0. (+2/+1) lies 2.68 eV above the valence-band top and 5.31 eV below the conduction-band bottom. (+1/0) lies 3.55 eV above the valence-band top and 4.44 eV below the conduction-band bottom. No negative state was found to be stable in the gap.", "Counting from the valence-band top, the study from r²SCAN's energies, in HSE06's gap of 5.7 eV, has (+2/+1) at 1.61 eV; (+1/0) at 2.34 eV. That puts (+2/+1) 4.10 eV and (+1/0) 3.37 eV below HSE06's conduction-band bottom.", "At a charge of +2, one Se atom nearby moves 1.1 Å away from the site, and then has 3 O at 1.65 to 1.91 Å. At a charge of +1, with one unpaired electron and 77% of the atoms' spin on one Se and one O, its nearest Se (at first 1.68 Å away) moves about 0.4 Å inwards, and its nearest Sc (at first 2.02 Å away) moves about 0.3 Å outwards. At a charge of 0, its nearest Se (at first 1.68 Å away) moves about 0.55 Å inwards, and its nearest Sc (at first 2.02 Å away) moves about 0.05 Å outwards.", "At a charge of +1, DD-RSH-CAM leaves a force of 2.4 eV/Å, net of any in the perfect cell, on an atom, so that state might gain up to some tenths of an eV by relaxing.", "No run was made at a negative charge, since the search stops where PBEsol shows no level of the defect's own for more electrons, so such a state isn't ruled out."]}, "run_times": {"this_property": ["Our DFT code, r²SCAN DFPT permittivity and Born charges with their ground state (28 atoms, 3×3×3 k-mesh, further k-points of its own for the field's response): 21 s on 16 vCPUs (AMD EPYC).", "Our DFT code, RPA@r²SCAN dielectric matrix at one q-point with its ground state (28 atoms, 1 k-point, 1,858 empty bands, 150 eV screening cutoff): 36 s on 16 vCPUs (AMD EPYC).", "Our DFT code, DD-RSH-CAM single point (28 atoms, 3×3×3 k-mesh): 80 s on 16 vCPUs (Intel Xeon 6975P-C).", "Our DFT code, DD-RSH-CAM's screened stand-in single point with band energies (28 atoms, 3×3×3 k-mesh, bands at 1 k-point): 3.0 min on 16 vCPUs (Intel Xeon).", "Our DFT code, r²SCAN single point (28 atoms, 3×3×3 k-mesh): 9 s on 4 vCPUs (Intel Xeon 6975P-C).", "Our DFT code, HSE06 single point with band energies (28 atoms, 3×3×3 k-mesh, bands at 1 k-point): 2.0 min on 16 vCPUs (Intel Xeon).", "Our DFT code, r²SCAN single point with band energies (28 atoms, 4×4×4 k-mesh, bands at 4 k-points): 30 s on 4 vCPUs (Intel Xeon).", "Our DFT code, r²SCAN DFPT Γ-point phonons, permittivity and Born charges with their ground state (28 atoms, 3×3×3 k-mesh, further k-points of its own for the field's response): 78 s on 16 vCPUs (AMD EPYC).", "pydefect, finite-size charge corrections, 9 runs: 2 s each on 4 vCPUs, summing to 18 s.", "Its runs, timed or not, include those on the perfect crystal, and the semilocal search for the defect's structures."]}}